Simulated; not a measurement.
{"material": "amorphous Mg₀.₆Y₀.₄O₁.₂ on 4H-SiC", "family": "amorphous insulators on GaN and silicon carbide", "design": {"channel": "4H-SiC", "host": "Mg", "guest": "Y", "share": 0.4, "nitrogen": 0}, "what": "one periodic stack of amorphous Mg₀.₆Y₀.₄O₁.₂ and 4H-SiC(0001), with two interfaces", "formula": "Mg30Y20C120H24O72Si120", "method": "Quenched from the melt with the learned potential PET-MAD, and partly relaxed in r²SCAN with the channel's inner planes held. The barriers use this stack's line-up, HSE06 edges for the channel, and dielectric-dependent PBE0 edges for the vibrating glass. The channel is two mirrored halves, whose backs are capped with hydrogen and face each other across a gap.", "check_against_measurements": {"summary": "Barriers for holes were compared with 18 photoemission values from three groups, mostly of simple oxides on GaN. A change of insulator within one group's values was 0.63 eV off, against 1.03 eV for predicting no change, but among the metal oxides alone it was hardly better than predicting no change. Barriers for electrons failed the same check (1.6 eV off, no better than no change), and oxynitrides, the interface's own dipole and the other properties are unchecked.", "properties": {"barrier for holes": {"bar": "missed, with an error in a change of 0.63 eV, where 0.5 was allowed and predicting no change gives 1.03", "least_change_taken_as_resolved": "0.65 eV"}}, "failed": {"barrier for electrons": "an error in a change of 1.63 eV, against a bar of 0.50 and 1.60 for predicting no change"}}, "known_limit": "Against 12 measured cases on GaN and SiC, ten of this method's conduction edges were within about 0.8 eV, as often high as low. MgO's was about 3 eV too low, and that of an oxide of Al and Ti 1.5 eV too high. So a change in the barrier for electrons between insulators was no better than predicting none.", "caveats": ["By our own rule, a cell is partly crystallised if its cations' strongest Bragg peak is over half a perfect crystal's. Glassy ones have 0.15 to 0.4 of it, and some lie between.", "The hybrid's gaps of these glasses can miss those of real films by about 2 eV either way. Silica's is 9.9 eV against a measured 8.9 (Afanas'ev and Stesmans, 2000), and MgO's barriers on GaN are 2.3 eV for holes and 0.1 for electrons, against a measured 1.2 and 2.8 (Supardan and colleagues, 2019)."], "why_null": "On GaN, this method put the conduction edge about 3 eV too low for MgO, and 1.5 eV too high for an oxide of Al and Ti, so it gives no barrier for electrons for insulators like those.", "quench_ps": 13.8, "partly_crystallised": false, "strongest_bragg_peak_of_the_cations": 0.241, "barriers_ev": {"electrons": null, "holes": 2.53}, "r2scan_gap_at_one_k_point_ev": 2.604, "largest_force_left_ev_angstrom": 0.024, "structure_from_learned_potential": {"lattice_angstrom": [[9.228, 5.328, 0.0], [-9.228, 5.328, 0.0], [0.0, 0.0, 46.476]], "sites_fractional": [["Si", 0.9976, 0.5066, 0.5898], ["Si", 0.1679, 0.8398, 0.5903], ["Si", 0.0032, 0.0105, 0.5897], ["Si", 0.1663, 0.3431, 0.5893], ["Si", 0.3318, 0.6705, 0.5898], ["Si", 0.3303, 0.1746, 0.5894], ["Si", 0.4976, 0.5097, 0.5895], ["Si", 0.669, 0.8411, 0.5901], ["Si", 0.4992, 0.0069, 0.59], ["Si", 0.6645, 0.339, 0.5904], ["Si", 0.8345, 0.6775, 0.5899], ["Si", 0.8311, 0.1742, 0.5913], ["C", 0.166, 0.6717, 0.5764], ["C", 0.3331, 0.0069, 0.5766], ["C", 0.1664, 0.1752, 0.5757], ["C", 0.3324, 0.5066, 0.5754], ["C", 0.5, 0.8387, 0.5771], ["C", 0.4993, 0.3407, 0.5768], ["C", 0.6673, 0.674, 0.5762], ["C", 0.834, 0.0076, 0.5769], ["C", 0.6652, 0.1727, 0.5766], ["C", 0.8312, 0.5068, 0.577], ["C", 0.0019, 0.8411, 0.5766], ["C", 0.9973, 0.339, 0.5766], ["Si", 0.1665, 0.6673, 0.5356], ["Si", 0.3333, 0.001, 0.5357], ["Si", 0.1665, 0.168, 0.5353], ["Si", 0.3331, 0.501, 0.5352], ["Si", 0.5, 0.8341, 0.5358], ["Si", 0.5, 0.3345, 0.5357], ["Si", 0.6669, 0.668, 0.5355], ["Si", 0.8334, 0.0014, 0.5359], ["Si", 0.6665, 0.1677, 0.5358], ["Si", 0.8328, 0.501, 0.5358], ["Si", 0.0004, 0.8346, 0.5357], ["Si", 0.9992, 0.334, 0.5358], ["C", 0.1667, 0.5, 0.522], ["C", 0.3333, 0.8333, 0.522], ["C", 0.1667, 1.0, 0.522], ["C", 0.3333, 0.3333, 0.522], ["C", 0.5, 0.6667, 0.522], ["C", 0.5, 0.1667, 0.522], ["C", 0.6667, 0.5, 0.522], ["C", 0.8333, 0.8333, 0.522], ["C", 0.6667, 1.0, 0.522], ["C", 0.8333, 0.3333, 0.522], ["C", 0.0, 0.6667, 0.522], ["C", 0.0, 0.1667, 0.522], ["Si", 0.1667, 0.5, 0.4813], ["Si", 0.3333, 0.8333, 0.4813], ["Si", 0.1667, 1.0, 0.4813], ["Si", 0.3333, 0.3333, 0.4813], ["Si", 0.5, 0.6667, 0.4813], ["Si", 0.5, 0.1667, 0.4813], ["Si", 0.6667, 0.5, 0.4813], ["Si", 0.8333, 0.8333, 0.4813], ["Si", 0.6667, 1.0, 0.4813], ["Si", 0.8333, 0.3333, 0.4813], ["Si", 0.0, 0.6667, 0.4813], ["Si", 0.0, 0.1667, 0.4813], ["C", 0.1667, 0.6667, 0.4677], ["C", 0.3333, 0.0, 0.4677], ["C", 0.1667, 0.1667, 0.4677], ["C", 0.3333, 0.5, 0.4677], ["C", 0.5, 0.8333, 0.4677], ["C", 0.5, 0.3333, 0.4677], ["C", 0.6667, 0.6667, 0.4677], ["C", 0.8333, 0.0, 0.4677], ["C", 0.6667, 0.1667, 0.4677], ["C", 0.8333, 0.5, 0.4677], ["C", 0.0, 0.8333, 0.4677], ["C", 0.0, 0.3333, 0.4677], ["Si", 0.1667, 0.6667, 0.4271], ["Si", 0.3333, 0.0, 0.4271], ["Si", 0.1667, 0.1667, 0.4271], ["Si", 0.3333, 0.5, 0.4271], ["Si", 0.5, 0.8333, 0.4271], ["Si", 0.5, 0.3333, 0.4271], ["Si", 0.6667, 0.6667, 0.4271], ["Si", 0.8333, 0.0, 0.4271], ["Si", 0.6667, 0.1667, 0.4271], ["Si", 0.8333, 0.5, 0.4271], ["Si", 0.0, 0.8333, 0.4271], ["Si", 0.0, 0.3333, 0.4271], ["C", 1.0, 0.5, 0.4137], ["C", 0.1667, 0.8333, 0.4137], ["C", 0.0, 0.0, 0.4137], ["C", 0.1667, 0.3333, 0.4137], ["C", 0.3333, 0.6667, 0.4137], ["C", 0.3333, 0.1667, 0.4137], ["C", 0.5, 0.5, 0.4137], ["C", 0.6667, 0.8333, 0.4137], ["C", 0.5, 1.0, 0.4137], ["C", 0.6667, 0.3333, 0.4137], ["C", 0.8333, 0.6667, 0.4137], ["C", 0.8333, 0.1667, 0.4137], ["Si", 1.0, 0.5, 0.3729], ["Si", 0.1667, 0.8333, 0.3729], ["Si", 0.0, 0.0, 0.3729], ["Si", 0.1667, 0.3333, 0.3729], ["Si", 0.3333, 0.6667, 0.3729], ["Si", 0.3333, 0.1667, 0.3729], ["Si", 0.5, 0.5, 0.3729], ["Si", 0.6667, 0.8333, 0.3729], ["Si", 0.5, 1.0, 0.3729], ["Si", 0.6667, 0.3333, 0.3729], ["Si", 0.8333, 0.6667, 0.3729], ["Si", 0.8333, 0.1667, 0.3729], ["C", 0.1667, 0.6667, 0.3594], ["C", 0.3333, 0.0, 0.3594], ["C", 0.1667, 0.1667, 0.3594], ["C", 0.3333, 0.5, 0.3594], ["C", 0.5, 0.8333, 0.3594], ["C", 0.5, 0.3333, 0.3594], ["C", 0.6667, 0.6667, 0.3594], ["C", 0.8333, 0.0, 0.3594], ["C", 0.6667, 0.1667, 0.3594], ["C", 0.8333, 0.5, 0.3594], ["C", 0.0, 0.8333, 0.3594], ["C", 0.0, 0.3333, 0.3594], ["H", 0.1667, 0.6667, 0.3363], ["H", 0.3333, 0.0, 0.3363], ["H", 0.1667, 0.1667, 0.3363], ["H", 0.3333, 0.5, 0.3363], ["H", 0.5, 0.8333, 0.3363], ["H", 0.5, 0.3333, 0.3363], ["H", 0.6667, 0.6667, 0.3363], ["H", 0.8333, 0.0, 0.3363], ["H", 0.6667, 0.1667, 0.3363], ["H", 0.8333, 0.5, 0.3363], ["H", 0.0, 0.8333, 0.3363], ["H", 0.0, 0.3333, 0.3363], ["Si", 0.002, 0.4951, 0.0001], ["Si", 0.1711, 0.8344, 0.0011], ["Si", 0.0018, 0.997, 1.0], ["Si", 0.1736, 0.3283, 0.0001], ["Si", 0.3323, 0.6606, 0.9979], ["Si", 0.3355, 0.1639, 0.9996], ["Si", 0.5045, 0.4982, 0.9978], ["Si", 0.6684, 0.833, 0.999], ["Si", 0.5003, 0.0001, 0.0006], ["Si", 0.6661, 0.3311, 0.0002], ["Si", 0.8401, 0.6659, 0.0005], ["Si", 0.8351, 0.1625, 0.0002], ["C", 0.1677, 0.6631, 0.0129], ["C", 0.3357, 0.0006, 0.0144], ["C", 0.1692, 0.1623, 0.0138], ["C", 0.3379, 0.4987, 0.0125], ["C", 0.4998, 0.8299, 0.0123], ["C", 0.5005, 0.332, 0.013], ["C", 0.6698, 0.666, 0.0121], ["C", 0.8339, 0.9966, 0.0134], ["C", 0.6693, 0.1661, 0.0135], ["C", 0.8355, 0.4967, 0.0134], ["C", 0.0029, 0.8324, 0.0141], ["C", 0.0041, 0.3301, 0.013], ["Si", 0.167, 0.6658, 0.0539], ["Si", 0.3336, 0.0005, 0.0545], ["Si", 0.1673, 0.1658, 0.0542], ["Si", 0.3346, 0.5002, 0.0536], ["Si", 0.4998, 0.8323, 0.0536], ["Si", 0.4996, 0.3332, 0.0539], ["Si", 0.6668, 0.6666, 0.0536], ["Si", 0.8331, 0.9992, 0.0541], ["Si", 0.6671, 0.1666, 0.0542], ["Si", 0.8338, 0.4994, 0.0542], ["Si", 0.0004, 0.8334, 0.0544], ["Si", 0.0008, 0.333, 0.054], ["C", 0.1667, 0.5, 0.0676], ["C", 0.3333, 0.8333, 0.0676], ["C", 0.1667, 1.0, 0.0676], ["C", 0.3333, 0.3333, 0.0676], ["C", 0.5, 0.6667, 0.0676], ["C", 0.5, 0.1667, 0.0676], ["C", 0.6667, 0.5, 0.0676], ["C", 0.8333, 0.8333, 0.0676], ["C", 0.6667, 1.0, 0.0676], ["C", 0.8333, 0.3333, 0.0676], ["C", 0.0, 0.6667, 0.0676], ["C", 0.0, 0.1667, 0.0676], ["Si", 0.1667, 0.5, 0.1084], ["Si", 0.3333, 0.8333, 0.1084], ["Si", 0.1667, 1.0, 0.1084], ["Si", 0.3333, 0.3333, 0.1084], ["Si", 0.5, 0.6667, 0.1084], ["Si", 0.5, 0.1667, 0.1084], ["Si", 0.6667, 0.5, 0.1084], ["Si", 0.8333, 0.8333, 0.1084], ["Si", 0.6667, 1.0, 0.1084], ["Si", 0.8333, 0.3333, 0.1084], ["Si", 0.0, 0.6667, 0.1084], ["Si", 0.0, 0.1667, 0.1084], ["C", 0.1667, 0.6667, 0.1219], ["C", 0.3333, 0.0, 0.1219], ["C", 0.1667, 0.1667, 0.1219], ["C", 0.3333, 0.5, 0.1219], ["C", 0.5, 0.8333, 0.1219], ["C", 0.5, 0.3333, 0.1219], ["C", 0.6667, 0.6667, 0.1219], ["C", 0.8333, 0.0, 0.1219], ["C", 0.6667, 0.1667, 0.1219], ["C", 0.8333, 0.5, 0.1219], ["C", 0.0, 0.8333, 0.1219], ["C", 0.0, 0.3333, 0.1219], ["Si", 0.1667, 0.6667, 0.1625], ["Si", 0.3333, 0.0, 0.1625], ["Si", 0.1667, 0.1667, 0.1625], ["Si", 0.3333, 0.5, 0.1625], ["Si", 0.5, 0.8333, 0.1625], ["Si", 0.5, 0.3333, 0.1625], ["Si", 0.6667, 0.6667, 0.1625], ["Si", 0.8333, 0.0, 0.1625], ["Si", 0.6667, 0.1667, 0.1625], ["Si", 0.8333, 0.5, 0.1625], ["Si", 0.0, 0.8333, 0.1625], ["Si", 0.0, 0.3333, 0.1625], ["C", 1.0, 0.5, 0.176], ["C", 0.1667, 0.8333, 0.176], ["C", 0.0, 0.0, 0.176], ["C", 0.1667, 0.3333, 0.176], ["C", 0.3333, 0.6667, 0.176], ["C", 0.3333, 0.1667, 0.176], ["C", 0.5, 0.5, 0.176], ["C", 0.6667, 0.8333, 0.176], ["C", 0.5, 1.0, 0.176], ["C", 0.6667, 0.3333, 0.176], ["C", 0.8333, 0.6667, 0.176], ["C", 0.8333, 0.1667, 0.176], ["Si", 1.0, 0.5, 0.2167], ["Si", 0.1667, 0.8333, 0.2167], ["Si", 0.0, 0.0, 0.2167], ["Si", 0.1667, 0.3333, 0.2167], ["Si", 0.3333, 0.6667, 0.2167], ["Si", 0.3333, 0.1667, 0.2167], ["Si", 0.5, 0.5, 0.2167], ["Si", 0.6667, 0.8333, 0.2167], ["Si", 0.5, 1.0, 0.2167], ["Si", 0.6667, 0.3333, 0.2167], ["Si", 0.8333, 0.6667, 0.2167], ["Si", 0.8333, 0.1667, 0.2167], ["C", 0.1667, 0.6667, 0.2303], ["C", 0.3333, 0.0, 0.2303], ["C", 0.1667, 0.1667, 0.2303], ["C", 0.3333, 0.5, 0.2303], ["C", 0.5, 0.8333, 0.2303], ["C", 0.5, 0.3333, 0.2303], ["C", 0.6667, 0.6667, 0.2303], ["C", 0.8333, 0.0, 0.2303], ["C", 0.6667, 0.1667, 0.2303], ["C", 0.8333, 0.5, 0.2303], ["C", 0.0, 0.8333, 0.2303], ["C", 0.0, 0.3333, 0.2303], ["H", 0.1667, 0.6667, 0.2533], ["H", 0.3333, 0.0, 0.2533], ["H", 0.1667, 0.1667, 0.2533], ["H", 0.3333, 0.5, 0.2533], ["H", 0.5, 0.8333, 0.2533], ["H", 0.5, 0.3333, 0.2533], ["H", 0.6667, 0.6667, 0.2533], ["H", 0.8333, 0.0, 0.2533], ["H", 0.6667, 0.1667, 0.2533], ["H", 0.8333, 0.5, 0.2533], ["H", 0.0, 0.8333, 0.2533], ["H", 0.0, 0.3333, 0.2533], ["O", 0.8178, 0.1776, 0.6264], ["Y", 0.3601, 0.7122, 0.7634], ["O", 0.1795, 0.6659, 0.6752], ["Mg", 0.1034, 0.5405, 0.7101], ["O", 0.7469, 0.0293, 0.864], ["O", 0.2503, 0.5576, 0.7993], ["Y", 0.6532, 0.5262, 0.6538], ["Mg", 0.0247, 0.6754, 0.9469], ["O", 0.9822, 0.768, 0.7943], ["Mg", 0.1502, 0.4996, 0.6474], ["Y", 0.4909, 0.9673, 0.705], ["O", 0.856, 0.6667, 0.9654], ["Mg", 0.8123, 0.3124, 0.9477], ["Mg", 0.1552, 0.8641, 0.7679], ["O", 0.3291, 0.6534, 0.9623], ["Y", 0.3736, 0.4124, 0.7081], ["O", 0.0932, 0.7096, 0.8544], ["Mg", 0.5052, 0.3214, 0.9418], ["Y", 0.7617, 0.7281, 0.7753], ["Mg", 0.9523, 0.8857, 0.8264], ["O", 0.3218, 0.1815, 0.6247], ["O", 0.1578, 0.0267, 0.7494], ["O", 0.4132, 0.4462, 0.8456], ["Mg", 0.4909, 0.8377, 0.9469], ["O", 0.1643, 0.2487, 0.7825], ["Mg", 0.6596, 0.909, 0.8245], ["O", 0.1758, 0.8391, 0.9663], ["O", 0.9549, 0.4437, 0.7911], ["O", 0.676, 0.8467, 0.626], ["Y", 0.3129, 0.796, 0.8791], ["O", 0.191, 0.2119, 0.6869], ["Y", 0.1395, 0.0054, 0.7032], ["O", 0.8342, 0.8828, 0.9098], ["Mg", 0.6734, 0.0104, 0.6498], ["O", 0.4799, 0.7474, 0.854], ["O", 0.8379, 0.6934, 0.6256], ["O", 0.209, 0.0184, 0.9116], ["O", 0.3534, 0.1672, 0.8077], ["O", 0.0011, 0.001, 0.9651], ["O", 0.8196, 0.4998, 0.6754], ["O", 0.3003, 0.8537, 0.7935], ["O", 0.8535, 0.9582, 0.8006], ["O", 0.5203, 0.4958, 0.9622], ["O", 0.6622, 0.3302, 0.9648], ["O", 0.1097, 0.7159, 0.9096], ["Y", 0.704, 0.6757, 0.9352], ["Y", 0.0018, 0.8362, 0.8886], ["Mg", 0.4351, 0.039, 0.8144], ["O", 0.5656, 0.7362, 0.792], ["Y", 0.0064, 0.6934, 0.6577], ["O", 0.9929, 0.5087, 0.6253], ["Y", 0.2141, 0.2513, 0.827], ["O", 0.5648, 0.6142, 0.8974], ["Mg", 0.9964, 0.0619, 0.7664], ["O", 0.5828, 0.6393, 0.6845], ["O", 0.015, 0.3688, 0.6769], ["O", 0.4714, 0.9313, 0.9116], ["O", 0.0497, 0.1981, 0.9155], ["O", 0.513, 0.2806, 0.8985], ["O", 0.1737, 0.8364, 0.6254], ["O", 0.6434, 0.0661, 0.8047], ["Mg", 0.1626, 0.1974, 0.6448], ["Mg", 0.8736, 0.0337, 0.9398], ["O", 0.7981, 0.7472, 0.8531], ["O", 0.1705, 0.3551, 0.6243], ["Mg", 0.8427, 0.3481, 0.6512], ["O", 0.4967, 0.8522, 0.6702], ["O", 0.0928, 0.042, 0.856], ["O", 0.6611, 0.339, 0.6263], ["O", 0.3179, 0.9905, 0.6836], ["Mg", 0.9305, 0.5444, 0.7571], ["Y", 0.8868, 0.2028, 0.7065], ["Y", 0.4691, 0.1685, 0.6542], ["O", 0.766, 0.5681, 0.7472], ["Y", 0.1355, 0.4252, 0.9329], ["O", 0.1374, 0.6919, 0.747], ["O", 0.329, 0.6659, 0.6255], ["O", 0.4977, 0.5301, 0.6244], ["Y", 0.6875, 0.3927, 0.7159], ["O", 0.8185, 0.887, 0.743], ["O", 0.4226, 0.0263, 0.8586], ["Mg", 0.3197, 0.2097, 0.7686], ["O", 0.836, 0.1621, 0.9648], ["O", 0.9092, 0.1771, 0.7535], ["Y", 0.1115, 0.6559, 0.811], ["O", 0.8226, 0.5926, 0.9017], ["O", 0.3389, 0.1619, 0.9633], ["Mg", 0.3253, 0.8254, 0.6489], ["O", 0.6681, 0.8381, 0.9625], ["Mg", 0.326, 0.9791, 0.9407], ["Mg", 0.1628, 0.1353, 0.9406], ["Y", 0.9672, 0.5069, 0.8827], ["O", 0.5406, 0.9086, 0.7443], ["O", 0.2476, 0.5022, 0.7339], ["O", 0.5129, 0.3479, 0.6812], ["Y", 0.6335, 0.1422, 0.8847], ["O", 0.8975, 0.4062, 0.7266], ["O", 0.7632, 0.3628, 0.8541], ["Mg", 0.8599, 0.8953, 0.649], ["O", 0.2172, 0.545, 0.8923], ["O", 0.6638, 0.1743, 0.6868], ["Y", 0.8415, 0.2624, 0.8207], ["O", 0.9968, 0.4865, 0.9633], ["O", 0.0268, 0.2835, 0.8443], ["Mg", 0.5033, 0.6961, 0.6491], ["O", 0.1884, 0.319, 0.9653], ["O", 0.4895, 0.9984, 0.9658], ["O", 0.4969, 0.0077, 0.6257], ["O", 0.4536, 0.3247, 0.7383], ["O", 0.8034, 0.9938, 0.6801], ["O", 0.9421, 0.8337, 0.682], ["Mg", 0.9661, 0.1378, 0.8757], ["Mg", 0.6852, 0.8185, 0.8776], ["Mg", 0.4279, 0.6083, 0.8203], ["O", 0.8551, 0.3092, 0.9084], ["Mg", 0.3884, 0.5549, 0.8768], ["O", 0.0136, 0.0242, 0.6249], ["Mg", 0.7189, 0.0011, 0.7679], ["Mg", 0.7567, 0.8179, 0.7038], ["Y", 0.6461, 0.4948, 0.8692], ["Mg", 0.0981, 0.382, 0.769], ["Mg", 0.3265, 0.1211, 0.8788]]}, "structure_after_r2scan": {"lattice_angstrom": [[9.228, 5.328, 0.0], [-9.228, 5.328, 0.0], [0.0, 0.0, 46.476]], "sites_fractional": [["Si", 0.9967, 0.5032, 0.5897], ["Si", 0.1666, 0.8365, 0.5903], ["Si", 0.0017, 0.0069, 0.5897], ["Si", 0.1657, 0.3399, 0.5893], ["Si", 0.3307, 0.6672, 0.5896], ["Si", 0.3292, 0.1713, 0.5894], ["Si", 0.4965, 0.5062, 0.5894], ["Si", 0.6677, 0.8375, 0.5898], ["Si", 0.4982, 0.0031, 0.5898], ["Si", 0.6633, 0.3354, 0.5902], ["Si", 0.8331, 0.6739, 0.5898], ["Si", 0.83, 0.1705, 0.5912], ["C", 0.165, 0.669, 0.5764], ["C", 0.3321, 0.004, 0.5767], ["C", 0.1654, 0.1722, 0.5757], ["C", 0.3315, 0.5037, 0.5753], ["C", 0.499, 0.8357, 0.5769], ["C", 0.4982, 0.3377, 0.5768], ["C", 0.6662, 0.6709, 0.5761], ["C", 0.8329, 0.0046, 0.5768], ["C", 0.6644, 0.1696, 0.5765], ["C", 0.8304, 0.5038, 0.577], ["C", 0.0007, 0.8382, 0.5766], ["C", 0.9967, 0.3362, 0.5766], ["Si", 0.1663, 0.6668, 0.5357], ["Si", 0.3331, 0.0006, 0.5358], ["Si", 0.1664, 0.1676, 0.5354], ["Si", 0.3329, 0.5005, 0.5352], ["Si", 0.4999, 0.8336, 0.5358], ["Si", 0.4997, 0.334, 0.5358], ["Si", 0.6667, 0.6674, 0.5355], ["Si", 0.8332, 0.0009, 0.5359], ["Si", 0.6663, 0.1671, 0.5358], ["Si", 0.8326, 0.5005, 0.5358], ["Si", 0.0002, 0.8341, 0.5358], ["Si", 0.9991, 0.3334, 0.5358], ["C", 0.1667, 0.5, 0.522], ["C", 0.3333, 0.8333, 0.522], ["C", 0.1667, 1.0, 0.522], ["C", 0.3333, 0.3333, 0.522], ["C", 0.5, 0.6667, 0.522], ["C", 0.5, 0.1667, 0.522], ["C", 0.6667, 0.5, 0.522], ["C", 0.8333, 0.8333, 0.522], ["C", 0.6667, 1.0, 0.522], ["C", 0.8333, 0.3333, 0.522], ["C", 0.0, 0.6667, 0.522], ["C", 0.0, 0.1667, 0.522], ["Si", 0.1667, 0.5, 0.4813], ["Si", 0.3333, 0.8333, 0.4813], ["Si", 0.1667, 1.0, 0.4813], ["Si", 0.3333, 0.3333, 0.4813], ["Si", 0.5, 0.6667, 0.4813], ["Si", 0.5, 0.1667, 0.4813], ["Si", 0.6667, 0.5, 0.4813], ["Si", 0.8333, 0.8333, 0.4813], ["Si", 0.6667, 1.0, 0.4813], ["Si", 0.8333, 0.3333, 0.4813], ["Si", 0.0, 0.6667, 0.4813], ["Si", 0.0, 0.1667, 0.4813], ["C", 0.1667, 0.6667, 0.4677], ["C", 0.3333, 0.0, 0.4677], ["C", 0.1667, 0.1667, 0.4677], ["C", 0.3333, 0.5, 0.4677], ["C", 0.5, 0.8333, 0.4677], ["C", 0.5, 0.3333, 0.4677], ["C", 0.6667, 0.6667, 0.4677], ["C", 0.8333, 0.0, 0.4677], ["C", 0.6667, 0.1667, 0.4677], ["C", 0.8333, 0.5, 0.4677], ["C", 0.0, 0.8333, 0.4677], ["C", 0.0, 0.3333, 0.4677], ["Si", 0.1667, 0.6667, 0.4271], ["Si", 0.3333, 0.0, 0.4271], ["Si", 0.1667, 0.1667, 0.4271], ["Si", 0.3333, 0.5, 0.4271], ["Si", 0.5, 0.8333, 0.4271], ["Si", 0.5, 0.3333, 0.4271], ["Si", 0.6667, 0.6667, 0.4271], ["Si", 0.8333, 0.0, 0.4271], ["Si", 0.6667, 0.1667, 0.4271], ["Si", 0.8333, 0.5, 0.4271], ["Si", 0.0, 0.8333, 0.4271], ["Si", 0.0, 0.3333, 0.4271], ["C", 1.0, 0.5, 0.4137], ["C", 0.1667, 0.8333, 0.4137], ["C", 0.0, 0.0, 0.4137], ["C", 0.1667, 0.3333, 0.4137], ["C", 0.3333, 0.6667, 0.4137], ["C", 0.3333, 0.1667, 0.4137], ["C", 0.5, 0.5, 0.4137], ["C", 0.6667, 0.8333, 0.4137], ["C", 0.5, 1.0, 0.4137], ["C", 0.6667, 0.3333, 0.4137], ["C", 0.8333, 0.6667, 0.4137], ["C", 0.8333, 0.1667, 0.4137], ["Si", 1.0, 0.5, 0.3729], ["Si", 0.1667, 0.8333, 0.3729], ["Si", 0.0, 0.0, 0.3729], ["Si", 0.1667, 0.3333, 0.3729], ["Si", 0.3333, 0.6667, 0.3729], ["Si", 0.3333, 0.1667, 0.3729], ["Si", 0.5, 0.5, 0.3729], ["Si", 0.6667, 0.8333, 0.3729], ["Si", 0.5, 1.0, 0.3729], ["Si", 0.6667, 0.3333, 0.3729], ["Si", 0.8333, 0.6667, 0.3729], ["Si", 0.8333, 0.1667, 0.3729], ["C", 0.1667, 0.6667, 0.3594], ["C", 0.3333, 0.0, 0.3594], ["C", 0.1667, 0.1667, 0.3594], ["C", 0.3333, 0.5, 0.3594], ["C", 0.5, 0.8333, 0.3594], ["C", 0.5, 0.3333, 0.3594], ["C", 0.6667, 0.6667, 0.3594], ["C", 0.8333, 0.0, 0.3594], ["C", 0.6667, 0.1667, 0.3594], ["C", 0.8333, 0.5, 0.3594], ["C", 0.0, 0.8333, 0.3594], ["C", 0.0, 0.3333, 0.3594], ["H", 0.1667, 0.6667, 0.3363], ["H", 0.3333, 0.0, 0.3363], ["H", 0.1667, 0.1667, 0.3363], ["H", 0.3333, 0.5, 0.3363], ["H", 0.5, 0.8333, 0.3363], ["H", 0.5, 0.3333, 0.3363], ["H", 0.6667, 0.6667, 0.3363], ["H", 0.8333, 0.0, 0.3363], ["H", 0.6667, 0.1667, 0.3363], ["H", 0.8333, 0.5, 0.3363], ["H", 0.0, 0.8333, 0.3363], ["H", 0.0, 0.3333, 0.3363], ["Si", 0.0004, 0.4924, 0.0003], ["Si", 0.1703, 0.8327, 0.0012], ["Si", 0.0007, 0.9946, 0.0002], ["Si", 0.172, 0.3268, 0.9995], ["Si", 0.3317, 0.6604, 0.998], ["Si", 0.3338, 0.1616, 0.9998], ["Si", 0.5024, 0.4961, 0.9981], ["Si", 0.6683, 0.8314, 0.9991], ["Si", 0.5006, 0.9994, 0.0004], ["Si", 0.6645, 0.3302, 0.0005], ["Si", 0.8397, 0.6644, 0.0003], ["Si", 0.8356, 0.1612, 0.0001], ["C", 0.1663, 0.6616, 0.013], ["C", 0.3355, 0.9989, 0.0143], ["C", 0.168, 0.1611, 0.0136], ["C", 0.3362, 0.497, 0.0123], ["C", 0.5003, 0.8297, 0.0124], ["C", 0.4988, 0.3301, 0.0132], ["C", 0.6692, 0.6643, 0.0119], ["C", 0.8336, 0.9954, 0.0134], ["C", 0.6695, 0.1653, 0.0133], ["C", 0.8343, 0.4954, 0.0135], ["C", 0.0022, 0.8307, 0.0142], ["C", 0.0036, 0.3285, 0.013], ["Si", 0.1665, 0.6654, 0.0539], ["Si", 0.3336, 0.0002, 0.0545], ["Si", 0.167, 0.1656, 0.0541], ["Si", 0.3341, 0.4996, 0.0534], ["Si", 0.4999, 0.8323, 0.0536], ["Si", 0.4992, 0.3327, 0.054], ["Si", 0.6668, 0.6663, 0.0535], ["Si", 0.833, 0.999, 0.0541], ["Si", 0.6672, 0.1664, 0.054], ["Si", 0.8336, 0.4992, 0.0542], ["Si", 0.0003, 0.833, 0.0544], ["Si", 0.0008, 0.3326, 0.0539], ["C", 0.1667, 0.5, 0.0676], ["C", 0.3333, 0.8333, 0.0676], ["C", 0.1667, 1.0, 0.0676], ["C", 0.3333, 0.3333, 0.0676], ["C", 0.5, 0.6667, 0.0676], ["C", 0.5, 0.1667, 0.0676], ["C", 0.6667, 0.5, 0.0676], ["C", 0.8333, 0.8333, 0.0676], ["C", 0.6667, 1.0, 0.0676], ["C", 0.8333, 0.3333, 0.0676], ["C", 0.0, 0.6667, 0.0676], ["C", 0.0, 0.1667, 0.0676], ["Si", 0.1667, 0.5, 0.1084], ["Si", 0.3333, 0.8333, 0.1084], ["Si", 0.1667, 1.0, 0.1084], ["Si", 0.3333, 0.3333, 0.1084], ["Si", 0.5, 0.6667, 0.1084], ["Si", 0.5, 0.1667, 0.1084], ["Si", 0.6667, 0.5, 0.1084], ["Si", 0.8333, 0.8333, 0.1084], ["Si", 0.6667, 1.0, 0.1084], ["Si", 0.8333, 0.3333, 0.1084], ["Si", 0.0, 0.6667, 0.1084], ["Si", 0.0, 0.1667, 0.1084], ["C", 0.1667, 0.6667, 0.1219], ["C", 0.3333, 0.0, 0.1219], ["C", 0.1667, 0.1667, 0.1219], ["C", 0.3333, 0.5, 0.1219], ["C", 0.5, 0.8333, 0.1219], ["C", 0.5, 0.3333, 0.1219], ["C", 0.6667, 0.6667, 0.1219], ["C", 0.8333, 0.0, 0.1219], ["C", 0.6667, 0.1667, 0.1219], ["C", 0.8333, 0.5, 0.1219], ["C", 0.0, 0.8333, 0.1219], ["C", 0.0, 0.3333, 0.1219], ["Si", 0.1667, 0.6667, 0.1625], ["Si", 0.3333, 0.0, 0.1625], ["Si", 0.1667, 0.1667, 0.1625], ["Si", 0.3333, 0.5, 0.1625], ["Si", 0.5, 0.8333, 0.1625], ["Si", 0.5, 0.3333, 0.1625], ["Si", 0.6667, 0.6667, 0.1625], ["Si", 0.8333, 0.0, 0.1625], ["Si", 0.6667, 0.1667, 0.1625], ["Si", 0.8333, 0.5, 0.1625], ["Si", 0.0, 0.8333, 0.1625], ["Si", 0.0, 0.3333, 0.1625], ["C", 1.0, 0.5, 0.176], ["C", 0.1667, 0.8333, 0.176], ["C", 0.0, 0.0, 0.176], ["C", 0.1667, 0.3333, 0.176], ["C", 0.3333, 0.6667, 0.176], ["C", 0.3333, 0.1667, 0.176], ["C", 0.5, 0.5, 0.176], ["C", 0.6667, 0.8333, 0.176], ["C", 0.5, 1.0, 0.176], ["C", 0.6667, 0.3333, 0.176], ["C", 0.8333, 0.6667, 0.176], ["C", 0.8333, 0.1667, 0.176], ["Si", 1.0, 0.5, 0.2167], ["Si", 0.1667, 0.8333, 0.2167], ["Si", 0.0, 0.0, 0.2167], ["Si", 0.1667, 0.3333, 0.2167], ["Si", 0.3333, 0.6667, 0.2167], ["Si", 0.3333, 0.1667, 0.2167], ["Si", 0.5, 0.5, 0.2167], ["Si", 0.6667, 0.8333, 0.2167], ["Si", 0.5, 1.0, 0.2167], ["Si", 0.6667, 0.3333, 0.2167], ["Si", 0.8333, 0.6667, 0.2167], ["Si", 0.8333, 0.1667, 0.2167], ["C", 0.1667, 0.6667, 0.2303], ["C", 0.3333, 0.0, 0.2303], ["C", 0.1667, 0.1667, 0.2303], ["C", 0.3333, 0.5, 0.2303], ["C", 0.5, 0.8333, 0.2303], ["C", 0.5, 0.3333, 0.2303], ["C", 0.6667, 0.6667, 0.2303], ["C", 0.8333, 0.0, 0.2303], ["C", 0.6667, 0.1667, 0.2303], ["C", 0.8333, 0.5, 0.2303], ["C", 0.0, 0.8333, 0.2303], ["C", 0.0, 0.3333, 0.2303], ["H", 0.1667, 0.6667, 0.2533], ["H", 0.3333, 0.0, 0.2533], ["H", 0.1667, 0.1667, 0.2533], ["H", 0.3333, 0.5, 0.2533], ["H", 0.5, 0.8333, 0.2533], ["H", 0.5, 0.3333, 0.2533], ["H", 0.6667, 0.6667, 0.2533], ["H", 0.8333, 0.0, 0.2533], ["H", 0.6667, 0.1667, 0.2533], ["H", 0.8333, 0.5, 0.2533], ["H", 0.0, 0.8333, 0.2533], ["H", 0.0, 0.3333, 0.2533], ["O", 0.8157, 0.1712, 0.6263], ["Y", 0.3508, 0.6919, 0.7637], ["O", 0.176, 0.6572, 0.6755], ["Mg", 0.0965, 0.5259, 0.71], ["O", 0.7348, 0.0095, 0.8633], ["O", 0.2411, 0.5351, 0.7992], ["Y", 0.6504, 0.5178, 0.6537], ["Mg", 0.0277, 0.669, 0.948], ["O", 0.9715, 0.7442, 0.7945], ["Mg", 0.1486, 0.4936, 0.6472], ["Y", 0.486, 0.9547, 0.705], ["O", 0.856, 0.6638, 0.9651], ["Mg", 0.8032, 0.3057, 0.9484], ["Mg", 0.1449, 0.8418, 0.7683], ["O", 0.331, 0.6591, 0.9629], ["Y", 0.3671, 0.3961, 0.7079], ["O", 0.087, 0.6938, 0.8541], ["Mg", 0.4993, 0.3153, 0.9424], ["Y", 0.7515, 0.7061, 0.7753], ["Mg", 0.9393, 0.8596, 0.8264], ["O", 0.3205, 0.1761, 0.6248], ["O", 0.148, 0.0033, 0.749], ["O", 0.3989, 0.4215, 0.8465], ["Mg", 0.4918, 0.8352, 0.9476], ["O", 0.1547, 0.2267, 0.782], ["Mg", 0.6548, 0.8883, 0.8234], ["O", 0.1751, 0.837, 0.9664], ["O", 0.9443, 0.4205, 0.7915], ["O", 0.6738, 0.8409, 0.6258], ["Y", 0.3042, 0.7793, 0.8801], ["O", 0.1845, 0.1993, 0.6869], ["Y", 0.1368, 0.9932, 0.7027], ["O", 0.8231, 0.868, 0.9091], ["Mg", 0.6711, 0.0029, 0.6497], ["O", 0.4623, 0.7232, 0.855], ["O", 0.8353, 0.6867, 0.6257], ["O", 0.2053, 0.0067, 0.9117], ["O", 0.3398, 0.1406, 0.8074], ["O", 0.9971, 0.993, 0.9652], ["O", 0.8168, 0.4903, 0.6755], ["O", 0.2913, 0.8309, 0.7937], ["O", 0.8463, 0.9374, 0.8004], ["O", 0.5164, 0.4912, 0.9625], ["O", 0.6576, 0.3288, 0.9651], ["O", 0.1003, 0.7051, 0.9096], ["Y", 0.6972, 0.6635, 0.9355], ["Y", 0.9964, 0.8262, 0.8896], ["Mg", 0.4251, 0.0161, 0.8145], ["O", 0.5556, 0.7137, 0.7926], ["Y", 0.0038, 0.6847, 0.6573], ["O", 0.9915, 0.5035, 0.6253], ["Y", 0.2013, 0.2263, 0.8265], ["O", 0.5523, 0.5935, 0.898], ["Mg", 0.9866, 0.0399, 0.7661], ["O", 0.5796, 0.6301, 0.6842], ["O", 0.0129, 0.3598, 0.6764], ["O", 0.4704, 0.92, 0.9114], ["O", 0.0391, 0.1719, 0.9143], ["O", 0.5083, 0.2657, 0.8996], ["O", 0.1711, 0.8307, 0.6255], ["O", 0.6344, 0.0448, 0.8042], ["Mg", 0.1592, 0.1905, 0.6445], ["Mg", 0.863, 0.0164, 0.9406], ["O", 0.7758, 0.7233, 0.8517], ["O", 0.1693, 0.3498, 0.6243], ["Mg", 0.841, 0.3405, 0.6507], ["O", 0.4941, 0.8435, 0.6701], ["O", 0.0752, 0.015, 0.8557], ["O", 0.6584, 0.3331, 0.6262], ["O", 0.3152, 0.9798, 0.683], ["Mg", 0.9199, 0.5214, 0.7576], ["Y", 0.8855, 0.191, 0.7056], ["Y", 0.4672, 0.1593, 0.6536], ["O", 0.754, 0.5437, 0.748], ["Y", 0.1006, 0.3873, 0.931], ["O", 0.1272, 0.669, 0.7478], ["O", 0.3271, 0.6613, 0.6253], ["O", 0.4966, 0.5239, 0.6243], ["Y", 0.682, 0.376, 0.7151], ["O", 0.8061, 0.8648, 0.7432], ["O", 0.4171, 0.0106, 0.859], ["Mg", 0.3092, 0.1865, 0.7682], ["O", 0.8394, 0.1606, 0.9645], ["O", 0.9023, 0.157, 0.7525], ["Y", 0.103, 0.6334, 0.8112], ["O", 0.813, 0.5807, 0.9013], ["O", 0.3351, 0.1568, 0.9635], ["Mg", 0.3226, 0.8187, 0.6489], ["O", 0.6702, 0.836, 0.9625], ["Mg", 0.3264, 0.9766, 0.9416], ["Mg", 0.1576, 0.1229, 0.9409], ["Y", 0.957, 0.4977, 0.8829], ["O", 0.5297, 0.8888, 0.7441], ["O", 0.2393, 0.4824, 0.7337], ["O", 0.5093, 0.3382, 0.6809], ["Y", 0.6264, 0.1248, 0.8845], ["O", 0.8898, 0.3877, 0.7265], ["O", 0.7552, 0.3427, 0.8548], ["Mg", 0.8569, 0.8858, 0.6485], ["O", 0.1998, 0.5246, 0.8926], ["O", 0.6593, 0.1616, 0.6861], ["Y", 0.8304, 0.2393, 0.8211], ["O", 0.9913, 0.4791, 0.9637], ["O", 0.0156, 0.256, 0.8435], ["Mg", 0.5013, 0.6889, 0.6486], ["O", 0.1813, 0.3127, 0.9646], ["O", 0.4931, 0.9995, 0.9656], ["O", 0.4952, 0.0009, 0.6256], ["O", 0.4414, 0.2993, 0.7375], ["O", 0.8, 0.9831, 0.6799], ["O", 0.9389, 0.824, 0.6818], ["Mg", 0.9532, 0.1093, 0.8747], ["Mg", 0.6689, 0.7967, 0.8775], ["Mg", 0.4167, 0.5867, 0.8211], ["O", 0.8592, 0.3019, 0.9099], ["Mg", 0.3725, 0.5317, 0.8779], ["O", 0.0104, 0.0184, 0.6248], ["Mg", 0.7107, 0.9815, 0.7668], ["Mg", 0.7522, 0.8064, 0.7033], ["Y", 0.6356, 0.48, 0.8693], ["Mg", 0.0894, 0.3609, 0.7688], ["Mg", 0.327, 0.109, 0.8796]]}, "definitions": "The barrier for holes is the channel's valence edge less the insulator's, and that for electrons is the insulator's conduction edge less the channel's. By our own rule, the glass's valence edge passes over one filled level for every 20 anions, which in oxides usually puts it 0.2 to 0.7 eV under the highest, and with nitrogen can put it further. Its conduction edge passes over up to as many empty levels that are spread over fewer than ten atoms.", "run_times": ["r²SCAN and HSE06 on the channel's crystal (8 atoms): 8 s on 16 vCPUs (Intel Xeon).", "melt, quench and vibrations of the glass with PET-MAD, 6 runs (110 atoms): 3,032 to 3,095 s each on 4 vCPUs (AMD EPYC).", "r²SCAN relaxation of the glass in the DFT code, 6 runs (110 atoms): 83 to 278 s each on 16 vCPUs (AMD EPYC, Intel Xeon).", "levels of the glass in the DFT code, once with HSE06 and twice with dielectric-dependent PBE0, 6 runs (110 atoms): 227 to 669 s each on 16 vCPUs (AMD EPYC, Intel Xeon).", "melt and quench of the insulator on the channel with PET-MAD, 10 runs (290 atoms): 727 to 2,215 s each on 16 vCPUs (AMD EPYC, Intel Xeon).", "r²SCAN relaxation of the stack in the DFT code, 10 runs (386 atoms): 258 to 1,148 s each on 16 vCPUs (AMD EPYC, Intel Xeon)."]}